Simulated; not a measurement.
{"formula": "Ca3Pd2Au7", "space_group": "R-3m", "property": "relaxed structure and formation energy", "method": {"name": "r²SCAN", "program": "our DFT code", "known_error": "On alloys and other crystals with few anions or none in our tests, it missed measured formation enthalpies by 0.05 eV per atom and volumes by 1.5% on average. Its competing phases and elements may have used any of our builds. Put on one zero, their energies agreed within 0.13 meV per atom in nine of ten, but about one magnetic run in fifty ended in another state."}, "notes": ["A learned potential took the relaxation's first steps, and DFT finished it. No distortion of lower symmetry was looked for, except any that an order of spins or orbitals brings, so the crystal may be unstable against one.", "The values with spin–orbit coupling rest on a further run, with no atom moved. All the others leave it out. In our tests on six compounds, our DFT code and VASP differed by 0.01 eV per atom on average in the coupling's effect on the formation energy.", "The hull is built from a list of measured and predicted phases of these elements, in the same method. Most of those were relaxed by a learned potential and then loosely by DFT, which in a few left the potential's cell as it was.", "In our tests the cohesive energies of 22 transition metals missed by 0.4 eV per atom on average, and a compound carries its elements' errors in proportion.", "The states at the Fermi level are averaged over about 0.1 eV.", "A label such as Ca1 counts that element's sites, in the structure's order.", "The formation energy is relative to fcc Ca, fcc Pd (ferromagnetic in r²SCAN, unlike the real metal; the moments lower that metal by about 10 meV per Pd atom) and fcc Au.", "Our list of phases has no other structure of this formula, so none was compared."], "structure": {"cell": {"a": 5.539, "c": 27.481}, "sites": [["Ca", "3a", 0, 0, 0], ["Ca", "6c", 0, 0, 0.1395], ["Pd", "6c", 0, 0, 0.333], ["Au", "3b", 0, 0, 0.5], ["Au", "18h", 0.165, 0.835, 0.2503]], "relaxed_in": "r²SCAN", "before_relaxation": {"source": "a calculated one from the Alexandria database", "space_group": "R-3m", "cell": {"a": 5.552, "c": 28.167}, "sites": [["Ca", "3a", 0, 0, 0], ["Ca", "6c", 0, 0, 0.1392], ["Pd", "6c", 0, 0, 0.333], ["Au", "3b", 0, 0, 0.5], ["Au", "18h", 0.1653, 0.8347, 0.2506]]}}, "values": {"formation_energy_eV_per_atom": -0.604, "energy_above_hull_meV_per_atom": 42, "cohesive_energy_eV_per_atom": 3.8, "band_gap_eV": 0.0, "states_at_fermi_level_per_eV_per_atom": 0.33, "unenhanced_sommerfeld_coefficient_mJ_per_K2_per_mol_of_atoms": 0.78, "density_g_per_cm3": 11.68, "volume_Å3_per_atom": 20.28, "magnetic_order": "none", "formation_energy_with_spin_orbit_eV_per_atom": -0.621, "band_gap_with_spin_orbit_eV": 0.0, "states_at_fermi_level_with_spin_orbit_per_eV_per_atom": 0.33, "dimensions_of_bonding": 3, "is_polar": false, "nearest_neighbours_Å": {"Au–Au": 2.74, "Pd–Au": 2.77, "Ca–Au": 3.17, "Ca–Pd": 3.2}, "neighbours": {"Ca1": "6 Pd at 3.20 Å, 12 Au at 3.59 Å and 2 Ca at 3.83 Å", "Ca2": "12 Au (6 at 3.17, 3 at 3.28 and 3 at 3.43 Å) and 4 Ca (3 at 3.53 and 1 at 3.83 Å)", "Pd": "6 Au (3 at 2.77 and 3 at 2.80 Å), 3 Ca at 3.20 Å and 3 Pd at 3.20 Å", "Au1": "6 Au at 2.81 Å and 6 Ca at 3.28 Å [icosahedron]", "Au2": "5 Au (2 at 2.74, 2 at 2.80 and 1 at 2.81 Å), 2 Pd at 2.77 and 2.80 Å and 5 Ca (2 at 3.17, 1 at 3.43 and 2 at 3.59 Å) [icosahedron]"}, "lowest_mixture_of_other_formulas": [{"formula": "Ca2Pd3Au4", "space_group": "Fmmm", "share_of_atoms": 0.5, "formation_energy_eV_per_atom": -0.624, "structure_is_from": "Alexandria"}, {"formula": "Ca2Au7", "space_group": "Cmcm", "share_of_atoms": 0.25, "formation_energy_eV_per_atom": -0.571, "structure_is_by_analogy": true}, {"formula": "CaAu2", "space_group": "Imma", "share_of_atoms": 0.25, "formation_energy_eV_per_atom": -0.763, "structure_is_from": "the Materials Project"}], "energy_above_that_mixture_meV_per_atom": 42}, "notes_on_the_results": {"notes": ["No lower state came from starting with parallel or opposed spins."]}, "run_times": {"relaxation_and_ground_state": ["The learned potential PET-MAD, first guess at the structure, which DFT may not use (12 atoms): 17 s on 4 vCPUs (AMD EPYC).", "Our DFT code, r²SCAN single point, 8 runs (12 atoms): from 16 s (32 k-points, spin-polarised) to 48 s (196 k-points, spin-polarised, light settings) on 4 vCPUs (Intel Xeon), summing to 3.9 min.", "Our DFT code, r²SCAN single point, 3 runs (24 atoms, spin-polarised, light settings): from 17 s to 36 s (both of those: 100 k-points) on 16 vCPUs, summing to 81 s.", "Our DFT code, r²SCAN relaxation, 2 runs (12 atoms): 8 s (392 k-points, 4 steps) and 19 s (196 k-points, 5 steps) on 16 vCPUs.", "Our DFT code, r²SCAN single point with band energies (12 atoms, 196 k-points, bands at 98 k-points): 8 s on 16 vCPUs (AMD EPYC).", "Our DFT code, r²SCAN single point with density of states (12 atoms, 108 k-points, 864-point k-mesh for the density of states): 11 s on 16 vCPUs (AMD EPYC).", "Our DFT code, r²SCAN+SOC single point with density of states (12 atoms, 108 k-points, 864-point k-mesh for the density of states): 64 s on 16 vCPUs (Intel Xeon).", "Together these used 68 vCPU-minutes."]}}